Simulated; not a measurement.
{"formula": "NaBaScCl6", "space_group": "P-31c", "property": "band gap", "method": {"name": "HSE06, without phonons or spin–orbit coupling, but for the values that name the coupling", "program": "dft"}, "notes": ["HSE06's band edges were sought on its k-mesh, at points where the ground state's bands lie at or near their edges, and where its own levels pointed to a narrower gap. So a place that symmetry doesn't fix is usually taken from those bands, and is only rough.", "Coordinates of k are in the reciprocal axes of the conventional cell."], "structure": {"cell": {"a": 6.846, "c": 12.788}, "sites": [["Na", "2c", "1/3", "2/3", 0.25], ["Ba", "2b", 0, 0, 0], ["Sc", "2d", "2/3", "1/3", 0.25], ["Cl", "12i", 0.0271, 0.3805, 0.6368]], "relaxed_in": "r²SCAN+rVV10", "starting_structure": "a calculated one from the Alexandria database"}, "values": {"band_gap_eV": 5.72, "gap_type": "indirect, but nearly direct", "valence_top_at": "near k = (0.28, 0.06, 0)", "conduction_bottom_at": "M", "least_direct_gap_eV": 5.75, "least_direct_gap_at": "near k = (0.23, 0.22, 0.07)", "band_gap_with_spin_orbit_eV": 5.72}, "ground_state": {"method": "r²SCAN+rVV10", "program": "dft", "energy_above_hull_meV_per_atom": 38, "band_gap_eV": 4.56, "magnetic_order": "none"}, "notes_on_the_results": {"notes": ["At their nearest, the two edges' k-points lie 0.21 Å⁻¹ apart.", "Spin–orbit coupling doesn't change the gap in r²SCAN on this structure, and so is taken not to change HSE06's."], "on_the_method": {"known_error": "In our tests on ten ionic halides to which it gave 4 to 6 eV, HSE06 was 1.1 to 2.6 eV narrower than the measured band gap."}}, "run_times": {"this_property": ["HSE06 single point with band energies (18 atoms, 12 k-points, bands at 4 k-points): 42 s on 16 vCPUs (Intel Xeon).", "r²SCAN single point, 2 runs (18 atoms): 16 s (32 k-points) and 22 s (75 k-points) on 4 vCPUs (Intel Xeon).", "r²SCAN single point with band energies, 3 runs (18 atoms, 32 k-points): from 9 s (bands at 21 k-points) to 19 s (bands at 44 k-points) on 16 vCPUs (Intel Xeon), summing to 42 s.", "r²SCAN+SOC single point with band energies (18 atoms, 32 k-points, with a search for the band edges over many further k-points): 20 s on 16 vCPUs (Intel Xeon).", "Together these used 30 vCPU-minutes.", "Of these, the runs added for a study of the band edges with spin–orbit coupling (methods run: r²SCAN, r²SCAN+SOC) used 19 vCPU-minutes.", "A calculation may also rest on runs that weren't added for it."]}}